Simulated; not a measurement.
{"formula": "KIrCl6", "space_group": "F-43m", "property": "electric field gradients and quadrupole couplings", "method": {"name": "r²SCAN+rVV10", "program": "dft", "known_error": "In our tests on 74 crystals, none a known magnet or with a U, 83 quadrupole couplings lay typically 10% from the measured ones, but small ones can be far off, and in four salts with nearly degenerate d orbitals Fe's Mössbauer splittings were mostly 1.6 to 3 times too large."}, "notes": ["The gradients are for atoms at rest. Vzz is the tensor's principal value of largest size. A coupling is the size of eQVzz/h, for the isotope's tabulated quadrupole moment Q (Stone, IAEA, INDC(NDS)-0833, 2021).", "Spin–orbit coupling is left out, which can move the gradients at and beside Ir. In our tests it moved some heavy elements' by next to nothing, and Bi's in Bi₂Se₃ by over half.", "The gradients are those of the magnetic state, whose order, uneven filling of the orbitals or slight distortion can give a site a gradient or an asymmetry that the structure's symmetry forbids. Where it makes a site's atoms differ, the largest is given. An NQR line leaves out the hyperfine field of that order, which would split it.", "The remaining notes are on the crystal's structure and ground state.", "Without a U, r²SCAN+rVV10 can turn an insulating oxide or halide with moments into a metal.", "The magnetic orders were compared without spin–orbit coupling, which is strong on Ir, and can change which is lowest.", "r²SCAN+rVV10 can give a metal moments that are too large, or that the real one lacks, and can choose the wrong order."], "caution": "The crystal's structure or ground state is in some doubt; see the notes after the results.", "structure": {"cell": {"a": 9.533}, "sites": [["K", "4a", 0, 0, 0], ["Ir", "4c", 0.25, 0.25, 0.25], ["Cl", "24g", 0.0087, 0.25, 0.25]], "relaxed_in": "r²SCAN+rVV10", "starting_structure": "a calculated one, made by putting other elements into a structure from the Materials Project or the Crystallography Open Database and relaxing it with the learned potential PET-OMat"}, "values": {"sites": {"K": {"Vzz_1e21_V_per_m2": 0.0}, "Ir": {"Vzz_1e21_V_per_m2": 0.0}, "Cl": {"Vzz_1e21_V_per_m2": 21.6, "asymmetry": 0.08, "Vzz_axis": "along ⟨100⟩ (towards a neighbouring Ir)", "isotope": "35Cl", "quadrupole_coupling_size_MHz": 42.7, "highest_NQR_line_MHz": 21.4}}}, "ground_state": {"method": "r²SCAN+rVV10", "program": "dft", "energy_above_hull_meV_per_atom": 44, "magnetic_order": "ferromagnetic"}, "notes_on_the_results": {"notes": ["Among the atoms of Cl, Vzz lies along 3 different directions.", "By Löwdin's projections, Cl's p orbital along the axis of Vzz holds 1.55 electrons, and the two across it 1.89 each on average. These counts move charge from anions to cations, so they compare only between sites with like neighbours, and to about 0.03 electron. In our tests such counts followed large changes of a gradient, but not always those of about 10%.", "The remaining notes are on the crystal's structure and ground state.", "Another structure of this formula, one from Alexandria in space group C2/c, lies 21 meV per atom below the crystal.", "Spin–orbit coupling takes the ground state's density of states at the Fermi level from 0.63 to 0.36 per eV per atom. So large a change may come from a sharp peak, and is then unreliable.", "By the formula's charges, its Ir has four 5d electrons, and in an octahedron spin–orbit coupling usually leaves such an ion with no moment (J = 0). So the real crystal may well have no moments on Ir, and no order of them. In our tests K₂OsBr₆ and Ba₂YIrO₆ kept their moments even with the coupling, though both are really non-magnetic (Warzanowski et al., doi:10.1103/PhysRevB.108.125120, 2023; and Hammerath et al., arXiv:1707.06027, 2017)."]}, "run_times": {"this_property": ["r²SCAN+rVV10 single point with electric field gradients, 2 runs (8 atoms, spin-polarised): 12 s (1,024 k-points) and 30 s (12×12×12 k-mesh) on 16 vCPUs.", "r²SCAN+rVV10 single point (8 atoms, 432 k-points, spin-polarised): 24 s on 4 vCPUs (AMD EPYC).", "Together these used 13 vCPU-minutes."]}}